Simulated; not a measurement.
{"formula": "CaZn2Sn2", "space_group": "C2/m", "property": "plasma frequency and Fermi velocity", "method": {"name": "r²SCAN", "program": "The DFT code and BoltzTraP2 26.3.1", "known_error": "In our tests on 28 metals, its plasma frequencies missed the measured ones by 13% in the median and were mostly too high, most of all in the magnets Fe and FeSn, at 1.7 and 2.6 times the measured."}, "notes": ["BoltzTraP2 interpolated the bands from 3798 irreducible k-points. The sums over the Fermi surface are at 300 K, without spin–orbit coupling. The plasma frequency is Drude's, unscreened. All electrons are taken to have one mean free path λ, which isn't calculated. Correlations that make electrons heavier are left out.", "The remaining notes are on the crystal's structure and ground state.", "r²SCAN puts grey tin, the reference for Sn, about 0.1 eV per atom too far below white tin, the metal (against the real difference in Mehl et al., arXiv:2010.07168). So a metal's formation energy can be about 0.1 eV too high for each Sn atom, as our fit to measured intermetallics also finds, with a wide scatter. That changes its energy above the hull only where elemental Sn is a competing phase."], "values": {"plasma_frequency_eV": 1.86, "rms_fermi_velocity_1e5_m_per_s": 6.0, "resistivity_times_mean_free_path_1e-16_ohm_m2": 90.8, "lowest_plasma_frequency_eV": 1.31, "highest_plasma_frequency_eV": 2.57, "resistivity_times_mean_free_path_along_best_axis_1e-16_ohm_m2": 51.4, "resistivity_times_mean_free_path_along_worst_axis_1e-16_ohm_m2": 157}, "structure": {"cell": {"a": 6.529, "b": 6.421, "c": 6.374, "beta": 118.55}, "sites": [["Ca", "2a", 0, 0, 0], ["Zn", "4h", 0, 0.197, 0.5], ["Sn", "4i", 0.4271, 0, 0.7475]], "relaxed_in": "r²SCAN", "starting_structure": "a calculated one from the Alexandria database"}, "ground_state": {"method": "r²SCAN", "program": "dft", "energy_above_hull_meV_per_atom": 58, "magnetic_order": "none"}, "notes_on_the_results": {"notes": ["The plasma frequency is 2.57 eV at 5° from c, 1.43 along b and 1.31 at 5° from the normal to the bc plane, with a root mean square of 1.86. On their own k-mesh, these sums have 0.086 states per eV and atom at the Fermi level.", "The resistivity times λ is 51.4 × 10⁻¹⁶ Ω m² at 7° from c, 139 along b and 157 at 7° from the normal to the bc plane, with a harmonic mean of 90.8."]}, "run_times": {"this_property": ["r²SCAN single point with band energies (5 atoms, 360 k-points, bands at 171 k-points): 17 s on 4 vCPUs (AMD EPYC).", "r²SCAN single point with band energies, 6 runs (5 atoms, 360 k-points): from 8 s (bands at 320 k-points) to 27 s (bands at 3,798 k-points) on 16 vCPUs, summing to 76 s.", "BoltzTraP2, band interpolation and Boltzmann transport, 3 runs (5 atoms): from 3 s (4 bands, 171 irreducible k-points) to 9 s (4 bands, 1,272 irreducible k-points) on 4 vCPUs (AMD EPYC), summing to 15 s.", "BoltzTraP2, band interpolation and Boltzmann transport (5 atoms, 4 bands, 3,798 irreducible k-points): 38 s on 32 vCPUs (AMD EPYC).", "Together these used 43 vCPU-minutes."]}}